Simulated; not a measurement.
{"formula": "InTi3N2", "space_group": "P6_3/mmc", "property": "band gap", "method": {"name": "HSE06, without phonons or spin–orbit coupling", "program": "dft", "known_error": "In our tests HSE06 closed several narrow gaps, of up to 0.3 eV, and an optical one of 0.75 eV. A zero can also be false where the real crystal has a lower symmetry."}, "notes": ["The calculation keeps the crystal's symmetry, so it could miss a gap that needs orbitals or charges to order, or atoms to pair."], "structure": {"cell": {"a": 3.054, "c": 18.824}, "sites": [["In", "2b", 0, 0, 0.25], ["Ti", "2a", 0, 0, 0], ["Ti", "4f", "1/3", "2/3", 0.1225], ["N", "4f", "1/3", "2/3", 0.5659]], "relaxed_in": "r²SCAN", "starting_structure": "a calculated one from the Open Quantum Materials Database"}, "values": {"band_gap_eV": 0.0, "band_gap_with_spin_orbit_eV": null}, "ground_state": {"method": "r²SCAN", "program": "dft", "energy_above_hull_meV_per_atom": 19, "band_gap_eV": 0.0, "magnetic_order": "none"}, "notes_on_the_results": {"notes": ["HSE06 with spin–orbit coupling wasn't run, since so plain a metal would have no gap with it either."]}, "run_times": {"this_property": ["HSE06 single point with band energies (12 atoms, 162 k-points, bands at 8 k-points): 2.5 min on 16 vCPUs (AMD EPYC).", "HSE06 single point (12 atoms, 162 k-points): 23 s on 16 vCPUs (AMD EPYC).", "Together these used 47 vCPU-minutes."]}}